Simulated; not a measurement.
{"formula": "AgGa3Al4", "space_group": "Imm2", "property": "orbital make-up of the electronic states", "method": {"name": "r²SCAN, with Löwdin's projections of the states", "program": "our DFT code", "known_error": "In our tests on 61 crystals, our DFT code and VASP agreed within 0.05 eV on a centre and 1 point on a share nine times in ten, but another choice of orbitals often changes a share by 10 to 60% of itself, and typically moves a centre by 0.1 eV, or by 0.3 for an early metal's d and 0.7 for a metal's p."}, "notes": ["Our DFT code projects the states on free atoms' orbitals, made orthogonal by Löwdin's method, and our own script averages over energy, so counts and shares are approximate.", "A shell's centre is the mean energy of the middle 80% of its filled states, over all its element's atoms, and its marks are the means around their 10% and 90% points. Its count includes its share of the bonds, so a formally empty shell has one too.", "Energies are from the Fermi level, and states are counted down to −12 eV, or −17 for Ga 4s, Ga 4p and Al 3p. A shell may have gaps between its marks, so its centre is a mean and needn't be a level. Weight in a distant band can pull a mark far out, and the centre too.", "Densities of states are of both spins, and are converged to about 5%, except beside narrow peaks and in dips. Those at the Fermi level are averaged over about 0.1 eV, so beside a steep edge they take in its tail.", "The rest of the states lies in shells that aren't named, such as most elements' outer s, or in no orbital, as between the atoms. Most metals' empty p shells aren't projected on, so their neighbours' counts and shares take in part of that weight."], "values": {"filled_shells": {"Ag 4d": {"electrons_per_atom": 9.7, "centre_eV": -5.76, "lower_mark_eV": -6.6, "upper_mark_eV": -4.4}, "Ga 4s": {"electrons_per_atom": 1.2, "centre_eV": -5.74, "lower_mark_eV": -9.8, "upper_mark_eV": -1.3}, "Ga 4p": {"electrons_per_atom": 2.1, "centre_eV": -3.71, "lower_mark_eV": -8.4, "upper_mark_eV": -0.6}, "Al 3p": {"electrons_per_atom": 2.0, "centre_eV": -4.38, "lower_mark_eV": -9.0, "upper_mark_eV": -0.8}}, "states_at_the_fermi_level_per_eV_per_atom": 0.35, "mean_states_per_eV_per_atom_in_ranges_from_the_fermi_level": {"−1.5 to 0 eV": 0.38, "−0.3 to 0 eV": 0.35, "0 to 0.3 eV": 0.33, "0 to 1.5 eV": 0.34}, "shares_at_the_fermi_level_percent": {"Ga 4p": 36, "Al 3p": 34, "Ga 4s": 9, "Ag 4d": 2, "the rest": 19}, "states_at_the_fermi_level_per_eV_per_atom_of_its_element": {"Ag 4d": 0.065, "Ga 4s": 0.086, "Ga 4p": 0.33, "Al 3p": 0.24}}, "structure": {"cell": {"a": 5.574, "b": 9.367, "c": 5.343}, "sites": [["Ag", "2a", 0, 0, 0], ["Ga", "2b", 0, 0.5, 0.4765], ["Ga", "4d", 0, 0.2166, 0.6501], ["Al", "4c", 0.2549, 0, 0.4316], ["Al", "4d", 0, 0.2711, 0.1506]], "relaxed_in": "r²SCAN", "starting_structure": "a calculated one from the Alexandria database"}, "ground_state": {"method": "r²SCAN", "program": "our DFT code", "energy_above_hull_meV_per_atom": 129, "magnetic_order": "none"}, "notes_on_the_results": {"notes": ["Within 1.5 eV of the Fermi level the density of states, per eV and atom and averaged over about 0.1 eV, is highest (0.40) at −0.70 eV. Within 1.5 eV of the Fermi level it is lowest (0.31) at +1.05 eV."]}, "run_times": {"this_property": ["Our DFT code, r²SCAN single point with density of states (8 atoms, 8×8×8 k-mesh, 14×14×14 k-mesh for the density of states): 17 s on 16 vCPUs (AMD EPYC)."]}}